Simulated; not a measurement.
{"formula": "La2IrSi2", "space_group": "C2/m", "property": "relaxed structure and formation energy", "method": {"name": "r²SCAN", "program": "dft", "known_error": "On alloys and other crystals with few anions or none in our tests, it missed measured formation enthalpies by 0.05 eV per atom and volumes by 1.5% on average. Its competing phases and elements may have used any of our builds. Put on one zero, their energies agreed within 0.13 meV per atom in nine of ten, but about one magnetic run in fifty ended in another state."}, "notes": ["A learned potential took the relaxation's first steps, and DFT finished it. No distortion of lower symmetry was looked for, except any that an order of spins or orbitals brings, so the crystal may be unstable against one.", "The values with spin–orbit coupling rest on a further run, with no atom moved. All the others leave it out.", "The hull is built from a list of measured and predicted phases of these elements, in the same method. Most of those were relaxed by a learned potential and then loosely by DFT, which in a few left the potential's cell as it was.", "In our tests the cohesive energies of 22 transition metals missed by 0.4 eV per atom on average, and a compound carries its elements' errors in proportion.", "The states at the Fermi level are averaged over about 0.1 eV.", "A label such as La1 counts that element's sites, in the structure's order.", "The formation energy is relative to double hcp La, fcc Ir and diamond Si.", "Our list of phases has no other structure of this formula, so none was compared."], "values": {"formation_energy_eV_per_atom": -0.935, "energy_above_hull_meV_per_atom": 48, "cohesive_energy_eV_per_atom": 5.8, "band_gap_eV": 0.0, "states_at_fermi_level_per_eV_per_atom": 0.75, "unenhanced_sommerfeld_coefficient_mJ_per_K2_per_mol_of_atoms": 1.77, "density_g_per_cm3": 7.47, "volume_Å3_per_atom": 23.39, "magnetic_order": "none", "formation_energy_with_spin_orbit_eV_per_atom": -0.935, "band_gap_with_spin_orbit_eV": 0.0, "states_at_fermi_level_with_spin_orbit_per_eV_per_atom": 0.73, "dimensions_of_bonding": 3, "is_polar": false, "nearest_neighbours_Å": {"Si–Si": 2.4, "Ir–Si": 2.45, "La–Ir": 3.0, "La–Si": 3.05}, "neighbours": {"La1": "2 Ir at 3.00 Å, 6 Si at 3.05 to 3.36 Å and 8 La at 3.62 to 4.25 Å", "La2": "7 Si at 3.18 to 3.33 Å, 4 Ir (1 at 3.21, 1 at 3.27 and 2 at 3.30 Å) and 7 La at 4.03 to 4.25 Å", "Ir": "3 Si (2 at 2.45 and 1 at 2.47 Å) and 6 La at 3.00 to 3.30 Å", "Si1": "1 Si at 2.40 Å, 2 Ir at 2.45 Å and 6 La at 3.05 to 3.33 Å", "Si2": "1 Ir at 2.47 Å, 1 Si at 2.49 Å (Ir–Si–Si 113°) and 7 La at 3.12 to 3.36 Å"}, "lowest_mixture_of_other_formulas": [{"formula": "LaIrSi", "space_group": "P2_13", "share_of_atoms": 0.6, "formation_energy_eV_per_atom": -1.099, "structure_is_from": "the Materials Project"}, {"formula": "LaSi", "space_group": "Cmcm", "share_of_atoms": 0.4, "formation_energy_eV_per_atom": -0.809, "structure_is_from": "the Materials Project"}], "energy_above_that_mixture_meV_per_atom": 48}, "structure": {"cell": {"a": 11.287, "b": 4.248, "c": 11.026, "beta": 117.75}, "sites": [["La", "4i", 0.1079, 0, 0.3994], ["La", "4i", 0.2881, 0, 0.8581], ["Ir", "4i", 0.4541, 0, 0.1928], ["Si", "4i", 0.0353, 0, 0.9128], ["Si", "4i", 0.3994, 0, 0.3855]], "relaxed_in": "r²SCAN", "before_relaxation": {"source": "a calculated one from the Alexandria database", "space_group": "C2/m", "cell": {"a": 11.234, "b": 4.259, "c": 11.029, "beta": 117.9}, "sites": [["La", "4i", 0.1073, 0, 0.3992], ["La", "4i", 0.2879, 0, 0.8569], ["Ir", "4i", 0.4507, 0, 0.191], ["Si", "4i", 0.0359, 0, 0.9138], ["Si", "4i", 0.3971, 0, 0.3864]]}}, "notes_on_the_results": {"notes": ["The relaxed crystal is itself among the listed phases, one from Alexandria.", "No lower state came from starting with parallel or opposed spins."]}, "run_times": {"relaxation_and_ground_state": ["The learned potential PET-MAD, first guess at the structure, which DFT may not use (10 atoms): 10 s on 4 vCPUs (AMD EPYC).", "r²SCAN single point, 3 runs (10 atoms): from 14 s (144 k-points, light settings) to 19 s (48 k-points, spin-polarised) on 4 vCPUs (AMD EPYC), summing to 47 s.", "r²SCAN single point, 9 runs: from 9 s (10 atoms, 144 k-points, spin-polarised, light settings) to 17 s (20 atoms, 81 k-points, spin-polarised, light settings) on 16 vCPUs (AMD EPYC), summing to 1.9 min.", "r²SCAN relaxation (10 atoms, 200 k-points, 6 steps): 17 s on 16 vCPUs (AMD EPYC).", "r²SCAN single point with band energies (10 atoms, 240 k-points, bands at 283 k-points): 20 s on 16 vCPUs (AMD EPYC).", "r²SCAN single point with density of states (10 atoms, 100 k-points, 800-point k-mesh for the density of states): 13 s on 16 vCPUs (AMD EPYC).", "r²SCAN+SOC single point with density of states (10 atoms, 100 k-points, 800-point k-mesh for the density of states): 54 s on 16 vCPUs (AMD EPYC).", "Together these used 62 vCPU-minutes."]}}